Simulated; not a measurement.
{"formula": "SrPd4As3", "space_group": "P4/mmm", "property": "orbital make-up of the electronic states", "method": {"name": "r²SCAN, with Löwdin's projections of the states", "program": "our DFT code", "known_error": "In our tests on 61 crystals, our DFT code and VASP agreed within 0.05 eV on a centre and 1 point on a share nine times in ten, but another choice of orbitals often changes a share by 10 to 60% of itself, and typically moves a centre by 0.1 eV, or by 0.3 for an early metal's d and 0.7 for a metal's p."}, "notes": ["Our DFT code projects the states on free atoms' orbitals, made orthogonal by Löwdin's method, and our own script averages over energy, so counts and shares are approximate.", "A shell's centre is the mean energy of the middle 80% of its filled states, over all its element's atoms, and its marks are the means around their 10% and 90% points. Its count includes its share of the bonds, so a formally empty shell has one too.", "Energies are from the Fermi level, and states are counted down to −12 eV, or −17 for As 4s and As 4p. A shell may have gaps between its marks, so its centre is a mean and needn't be a level. Weight in a distant band can pull a mark far out, and the centre too.", "Densities of states are of both spins, and are converged to about 5%, except beside narrow peaks and in dips. Those at the Fermi level are averaged over about 0.1 eV, so beside a steep edge they take in its tail.", "The rest of the states lies in shells that aren't named, such as most elements' outer s, or in no orbital, as between the atoms. Most metals' empty p shells aren't projected on, so their neighbours' counts and shares take in part of that weight.", "The empty d shell of Sr is projected on for the shares, and not for the counts.", "The d shell of Sr is wide enough to take in part of the neighbours' states, so its weight at the Fermi level can be too high."], "structure": {"cell": {"a": 4.314, "c": 8.043}, "sites": [["Sr", "1a", 0, 0, 0], ["Pd", "4i", 0, 0.5, 0.3235], ["As", "1b", 0, 0, 0.5], ["As", "2h", 0.5, 0.5, 0.1584]], "relaxed_in": "r²SCAN", "starting_structure": "a calculated one from the Alexandria database"}, "values": {"filled_shells": {"Pd 4d": {"electrons_per_atom": 9.3, "centre_eV": -3.22, "lower_mark_eV": -5.1, "upper_mark_eV": -1.4}, "As 4s": {"electrons_per_atom": 1.7, "centre_eV": -11.74, "lower_mark_eV": -12.9, "upper_mark_eV": -5.2}, "As 4p": {"electrons_per_atom": 3.7, "centre_eV": -4.14, "lower_mark_eV": -6.1, "upper_mark_eV": -0.7}}, "states_at_the_fermi_level_per_eV_per_atom": 0.49, "mean_states_per_eV_per_atom_in_ranges_from_the_fermi_level": {"−1.5 to 0 eV": 0.55, "−0.3 to 0 eV": 0.57, "0 to 0.3 eV": 0.46, "0 to 1.5 eV": 0.36}, "shares_at_the_fermi_level_percent": {"Pd 4d": 43, "As 4p": 37, "Sr 4d": 8, "As 4s": 5, "the rest": 8}, "states_at_the_fermi_level_per_eV_per_atom_of_its_element": {"Sr 4d": 0.3, "Pd 4d": 0.42, "As 4s": 0.061, "As 4p": 0.47}}, "ground_state": {"method": "r²SCAN", "program": "our DFT code", "energy_above_hull_meV_per_atom": 43, "magnetic_order": "none"}, "notes_on_the_results": {"notes": ["Within 1.5 eV of the Fermi level the density of states, per eV and atom and averaged over about 0.1 eV, is highest (0.76) at −0.65 eV. Within 1.5 eV of the Fermi level it is lowest (0.29) at +0.95 eV."]}, "run_times": {"this_property": ["Our DFT code, r²SCAN single point with density of states, 2 runs (8 atoms, 320 k-points, 1,800-point k-mesh for the density of states): 39 to 46 s each on 4 vCPUs (AMD EPYC).", "Of these, the runs added for the analysis of the shells (methods run: r²SCAN) used 3.1 vCPU-minutes.", "Of these, the runs added for the analysis of the Fermi level (methods run: r²SCAN) used 2.6 vCPU-minutes.", "A calculation may also rest on runs that weren't added for it."]}}